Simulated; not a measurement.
{"formula": "C6H4BrN3O4", "space_group": "P2_1/c", "property": "orbital make-up of the electronic states", "method": {"name": "r²SCAN+rVV10, with Löwdin's projections of the states", "program": "our DFT code", "known_error": "In our tests on 61 crystals, our DFT code and VASP agreed within 0.05 eV on a centre and 1 point on a share nine times in ten, but another choice of orbitals often changes a share by 10 to 60% of itself, and typically moves a centre by 0.1 eV, or by 0.3 for an early metal's d and 0.7 for a metal's p."}, "notes": ["Our DFT code projects the states on free atoms' orbitals, made orthogonal by Löwdin's method, and our own script averages over energy, so counts and shares are approximate.", "A shell's centre is the mean energy of the middle 80% of its filled states, over all its element's atoms, and its marks are the means around their 10% and 90% points. Its count includes its share of the bonds, so a formally empty shell has one too.", "What a shell has below the lowest energy that is counted, as in the 2s bands of N, O and F, is left out, so its count can be short.", "Energies are from the valence-band top, and states are counted down to −12 eV. A shell may have gaps between its marks, so its centre is a mean and needn't be a level. Weight in a distant band can pull a mark far out, and the centre too.", "The shares of the highest filled and the lowest empty state are means over any states that are degenerate with them. Those within 0.3 eV can differ, since a flatter band nearby can outweigh that state.", "The rest of the states lies in shells that aren't named, such as most elements' outer s, or in no orbital, as between the atoms.", "These states are calculated without spin–orbit coupling, which would split Br 4p."], "caution": "The crystal's structure or ground state is in some doubt; see the notes after the results.", "values": {"filled_shells": {"C 2p": {"electrons_per_atom": 2.5, "centre_eV": -5.31, "lower_mark_eV": -9.3, "upper_mark_eV": -1.2}, "H 1s": {"electrons_per_atom": 0.5, "centre_eV": -6.87, "lower_mark_eV": -9.6, "upper_mark_eV": -4.2}, "O 2p": {"electrons_per_atom": 4.4, "centre_eV": -3.67, "lower_mark_eV": -8.5, "upper_mark_eV": -1.4}, "N 2p": {"electrons_per_atom": 2.5, "centre_eV": -7.08, "lower_mark_eV": -9.1, "upper_mark_eV": -2.0}, "Br 4p": {"electrons_per_atom": 5.0, "centre_eV": -2.55, "lower_mark_eV": -5.7, "upper_mark_eV": -1.0}}, "shares_within_0.3_eV_of_the_valence_band_top_percent": {"C 2p": 45, "N 2p": 26, "Br 4p": 18, "O 2p": 9, "the rest": 1}, "shares_within_0.3_eV_of_the_conduction_band_bottom_percent": {"O 2p": 42, "N 2p": 28, "C 2p": 27, "the rest": 3}, "shares_of_the_highest_filled_state_percent": {"C 2p": 44, "N 2p": 29, "Br 4p": 16, "O 2p": 10, "the rest": 1}, "shares_of_the_lowest_empty_state_percent": {"O 2p": 42, "C 2p": 28, "N 2p": 27, "the rest": 3}}, "structure": {"cell": {"a": 6.624, "b": 7.574, "c": 16.615, "beta": 107.76}, "sites": [["C", "4e", 0.0235, 0.1513, 0.3886], ["C", "4e", 0.055, 0.2058, 0.4741], ["C", "4e", 0.1239, 0.7108, 0.5106], ["C", "4e", 0.1651, 0.6815, 0.1748], ["C", "4e", 0.3101, 0.6811, 0.5729], ["C", "4e", 0.3291, 0.7358, 0.6553], ["H", "4e", 0.1827, 0.6388, 0.2384], ["H", "4e", 0.2465, 0.222, 0.5967], ["H", "4e", 0.357, 0.12, 0.5261], ["H", "4e", 0.4423, 0.6164, 0.5598], ["O", "4e", 0.1506, 0.0158, 0.2899], ["O", "4e", 0.3297, 0.1328, 0.7973], ["O", "4e", 0.3598, 0.0356, 0.418], ["O", "4e", 0.4604, 0.2605, 0.7073], ["N", "4e", 0.1868, 0.0625, 0.3634], ["N", "4e", 0.2339, 0.184, 0.5368], ["N", "4e", 0.4744, 0.2074, 0.7789], ["Br", "4e", 0.098, 0.6363, 0.3993]], "relaxed_in": "r²SCAN+rVV10", "starting_structure": "a measured one from the Crystallography Open Database"}, "ground_state": {"method": "r²SCAN+rVV10", "program": "our DFT code", "energy_above_hull_meV_per_atom": 548, "magnetic_order": "none"}, "notes_on_the_results": {"notes": ["The remaining notes are on the crystal's structure and ground state.", "In our tests on crystals of molecules, so narrow a gap in r²SCAN+rVV10 was typically 25 to 40% narrower than HSE06's, which may itself be too narrow."]}, "run_times": {"this_property": ["Our DFT code, r²SCAN+rVV10 single point with density of states (72 atoms, 48 k-points, 288-point k-mesh for the density of states): 4.9 min on 16 vCPUs (Intel Xeon)."]}}